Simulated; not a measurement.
{"formula": "Zr3NbMn8", "space_group": "Cm", "property": "orbital make-up of the electronic states", "method": {"name": "r²SCAN, with Löwdin's projections of the states", "program": "our DFT code", "known_error": "In our tests on 61 crystals, our DFT code and VASP agreed within 0.05 eV on a centre and 1 point on a share nine times in ten, but another choice of orbitals often changes a share by 10 to 60% of itself, and typically moves a centre by 0.1 eV, or by 0.3 for an early metal's d and 0.7 for a metal's p."}, "notes": ["Our DFT code projects the states on free atoms' orbitals, made orthogonal by Löwdin's method, and our own script averages over energy, so counts and shares are approximate.", "A shell's centre is the mean energy of the middle 80% of its filled states, over all its element's atoms, and its marks are the means around their 10% and 90% points. Its count includes its share of the bonds, so a formally empty shell has one too.", "Energies are from the Fermi level, and states are counted down to −12 eV, or −17 for Zr 4d and Nb 4d. A shell may have gaps between its marks, so its centre is a mean and needn't be a level. Weight in a distant band can pull a mark far out, and the centre too.", "Densities of states are of both spins, and are converged to about 5%, except beside narrow peaks and in dips. Those at the Fermi level are averaged over about 0.1 eV, so beside a steep edge they take in its tail.", "The rest of the states lies in shells that aren't named, such as most elements' outer s, or in no orbital, as between the atoms. Most metals' empty p shells aren't projected on, so their neighbours' counts and shares take in part of that weight.", "The remaining notes are on the crystal's structure and ground state.", "A non-collinear magnetic order, of which none was calculated, may be lower.", "r²SCAN can give a metal moments that are too large, or that the real one lacks, and can choose the wrong order.", "r²SCAN's large moments on Mn made several metals' volumes over 5% too large in our tests."], "caution": "The crystal's structure or ground state is in some doubt; see the notes after the results.", "values": {"filled_shells": {"Zr 4d": {"electrons_per_atom": 3.2, "centre_eV": -1.82, "lower_mark_eV": -4.1, "upper_mark_eV": -0.4}, "Nb 4d": {"electrons_per_atom": 4.4, "centre_eV": -1.79, "lower_mark_eV": -4.0, "upper_mark_eV": -0.4}, "Mn 3d": {"electrons_per_atom": 5.6, "centre_eV": -2.83, "lower_mark_eV": -4.1, "upper_mark_eV": -0.9}}, "states_at_the_fermi_level_per_eV_per_atom": 0.74, "mean_states_per_eV_per_atom_in_ranges_from_the_fermi_level": {"−1.5 to 0 eV": 1.02, "−0.3 to 0 eV": 0.78, "0 to 0.3 eV": 0.79, "0 to 1.5 eV": 1.14}, "shares_at_the_fermi_level_percent": {"Mn 3d": 46, "Zr 4d": 27, "Nb 4d": 11, "the rest": 17}, "states_at_the_fermi_level_per_eV_per_atom_of_its_element": {"Zr 4d": 0.79, "Nb 4d": 0.95, "Mn 3d": 0.5}}, "structure": {"cell": {"a": 8.781, "b": 5.231, "c": 8.901, "beta": 108.88}, "sites": [["Zr", "2a", 0, 0, 0], ["Zr", "2a", 0.1467, 0, 0.373], ["Zr", "2a", 0.5238, 0, 0.5072], ["Nb", "2a", 0.6234, 0, 0.8752], ["Mn", "2a", 0.0745, 0, 0.692], ["Mn", "2a", 0.312, 0, 0.9407], ["Mn", "2a", 0.5737, 0, 0.1845], ["Mn", "2a", 0.8323, 0, 0.4361], ["Mn", "4b", 0.3221, 0.2513, 0.1847], ["Mn", "4b", 0.3254, 0.2499, 0.6912]], "relaxed_in": "r²SCAN", "starting_structure": "a calculated one, made by putting other elements into a structure from the Materials Project or the Crystallography Open Database and relaxing it with the learned potential PET-OMat"}, "ground_state": {"method": "r²SCAN", "program": "our DFT code", "energy_above_hull_meV_per_atom": 34, "magnetic_order": "ferrimagnetic", "kind_of_order_is_decided_in_this_method": false}, "notes_on_the_results": {"notes": ["Within 1.5 eV of the Fermi level the density of states, per eV and atom and averaged over about 0.1 eV, is highest (1.45) at +0.85 eV. Within 1.5 eV of the Fermi level it is lowest (0.70) at −0.10 eV.", "The remaining notes are on the crystal's structure and ground state.", "The crystal's relaxation began in space group R3m with 12 atoms in the primitive cell, and didn't keep that symmetry.", "The magnetic order is undecided, since the lowest states are too close to rank with confidence.", "Against the structure on which the magnetic orders were first compared, the lowest one's relaxation strains the crystal by up to 3.2% and shifts atoms by up to 0.12 Å."]}, "run_times": {"this_property": ["Our DFT code, r²SCAN single point with density of states (12 atoms, 320 k-points, 1,800-point k-mesh for the density of states, spin-polarised): 4.0 min on 16 vCPUs (AMD EPYC)."]}}